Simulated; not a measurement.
{"formula": "Sc2Mg2Ni", "space_group": "I4/mmm", "property": "relaxed structure and formation energy", "method": {"name": "r²SCAN", "program": "dft", "known_error": "On alloys and other crystals with few anions or none in our tests, it missed measured formation enthalpies by 0.05 eV per atom and volumes by 1.5% on average. Its competing phases and elements may have used one too. Put on one zero, their energies agreed within 0.13 meV per atom in nine of ten, but about one magnetic run in fifty ended in another state."}, "notes": ["A learned potential took the relaxation's first steps, and DFT finished it. No distortion of lower symmetry was looked for, except any that an order of spins or orbitals brings, so the crystal may be unstable against one.", "The hull is built from a list of measured and predicted phases of these elements, in the same method. Most of those were relaxed by a learned potential and then loosely by DFT, which in a few left the potential's cell as it was.", "In our tests the cohesive energies of 22 transition metals missed by 0.4 eV per atom on average, and a compound carries its elements' errors in proportion.", "The states at the Fermi level are averaged over about 0.1 eV.", "The formation energy is relative to hcp Sc (ferromagnetic in r²SCAN, unlike the real metal; the moments lower that metal by about 40 meV per Sc atom), hcp Mg and ferromagnetic fcc Ni.", "Our list of phases has no other structure of this formula, so none was compared."], "structure": {"cell": {"a": 3.207, "c": 19.535}, "sites": [["Sc", "4e", 0, 0, 0.4232], ["Mg", "4e", 0, 0, 0.1957], ["Ni", "2a", 0, 0, 0]], "relaxed_in": "r²SCAN", "before_relaxation": {"source": "a calculated one from the Alexandria database", "space_group": "I4/mmm", "cell": {"a": 3.234, "c": 19.433}, "sites": [["Sc", "4e", 0, 0, 0.4225], ["Mg", "4e", 0, 0, 0.1956], ["Ni", "2a", 0, 0, 0]]}}, "values": {"formation_energy_eV_per_atom": -0.224, "energy_above_hull_meV_per_atom": 0, "cohesive_energy_eV_per_atom": 3.45, "band_gap_eV": 0.0, "states_at_fermi_level_per_eV_per_atom": 0.46, "unenhanced_sommerfeld_coefficient_mJ_per_K2_per_mol_of_atoms": 1.09, "density_g_per_cm3": 3.26, "volume_Å3_per_atom": 20.1, "magnetic_order": "none", "dimensions_of_bonding": 3, "is_polar": false, "nearest_neighbours_Å": {"Sc–Ni": 2.72, "Mg–Mg": 3.11}, "neighbours": {"Sc": "4 Ni at 2.72 Å, 5 Sc (1 at 3.00 and 4 at 3.21 Å) and 4 Mg at 3.25 Å", "Mg": "8 Mg (4 at 3.11 and 4 at 3.21 Å) and 4 Sc at 3.25 Å [cuboctahedron]", "Ni": "8 Sc at 2.72 Å [cube]"}, "shortest_distances_of_other_pairs_Å": {"Ni–Ni": 3.21, "Mg–Ni": 3.82}, "lowest_mixture_of_other_formulas": [{"formula": "Sc9Mg5Ni4", "space_group": "P4/mmm", "share_of_atoms": 0.72, "formation_energy_eV_per_atom": -0.255, "structure_is_by_analogy": true}, {"formula": "Sc2Mg3Ni2", "space_group": "Cmmm", "share_of_atoms": 0.14, "formation_energy_eV_per_atom": -0.274, "structure_is_by_analogy": true}, {"formula": "Mg", "share_of_atoms": 0.14}], "energy_above_that_mixture_meV_per_atom": -2}, "notes_on_the_results": {"notes": ["The relaxed crystal is itself among the listed phases, one from Alexandria.", "No lower state came from starting with parallel or opposed spins."]}, "run_times": {"relaxation_and_ground_state": ["The learned potential PET-OMat, first guess at the structure, which DFT may not use (5 atoms): 9 s on 4 vCPUs (AMD EPYC).", "r²SCAN single point, 10 runs: from 7 s (5 atoms, 324 k-points, light settings) to 26 s (10 atoms, 200 k-points, spin-polarised, light settings) on 4 vCPUs (AMD EPYC), summing to 1.9 min.", "r²SCAN single point (10 atoms, 196 k-points, spin-polarised, light settings): 11 s on 16 vCPUs (AMD EPYC).", "r²SCAN relaxation (5 atoms, 400 k-points, 7 steps): 16 s on 4 vCPUs (AMD EPYC).", "r²SCAN relaxation (5 atoms, 1,024 k-points, 7 steps): 11 s on 16 vCPUs (AMD EPYC).", "r²SCAN single point with band energies (5 atoms, 576 k-points, bands at 198 k-points): 17 s on 4 vCPUs (AMD EPYC).", "Together these used 16 vCPU-minutes."]}}